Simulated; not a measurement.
{"formula": "PbBAsO5", "space_group": "P3_1", "property": "second-order optical susceptibility", "method": {"name": "r²SCAN perturbation theory to third order, for the electrons at low frequency with the ions held", "program": "The DFT code, with our own scripts for the figures over directions", "known_error": "In our tests on 17 crystals with gaps over 1.5 eV in r²SCAN, a main entry was typically 15% from the one measured with infrared light and at worst 3 times it, in NaNO₂, and small entries were far rougher."}, "notes": ["The response has local fields but no excitons, and keeps r²SCAN's own gap, which is about 4.4 eV on its k-mesh, though a mesh can miss the band edges.", "d is half of χ⁽²⁾, in Voigt's notation with x along a and z along c. Symmetry, and Kleinman's at low frequency, gives the entries that aren't listed, and all change sign in the inverted crystal.", "A powder's d is Kurtz and Perry's root mean square over orientations, which ignores phase matching. The largest d is a size, without its sign.", "Miller's ratio is the powder's d over the cube of the mean linear susceptibility.", "Where a cation has a lone pair, as Pb, Bi and Sn can, r²SCAN can greatly overstate the polar distortion, as it did in PbTiO₃ and Sn₂P₂S₆.", "The tests that give the known error had no compound of Pb.", "The values leave out spin–orbit coupling.", "The remaining notes are on the crystal's structure and ground state.", "The gap in r²SCAN is typically 20 to 30% too narrow, by our tests.", "With spin–orbit coupling a gap in r²SCAN is usually too narrow, so it needn't be nearer the real one than the gap without."], "values": {"powder_d_pm_per_V": 1.1, "largest_d_with_pump_and_harmonic_polarised_alike_pm_per_V": 1.56, "light_polarised_for_that_d": "at θ = 68° from z and φ = −31° from x", "d_pm_per_V": {"d33": 1.29, "d22": -0.99, "d31": -0.87, "d11": 0.05}, "refractive_indices_for_light_polarised": {"across c": 1.907, "along c": 1.956}, "miller_ratio_pm_per_V": 0.056}, "structure": {"cell": {"a": 7.157, "c": 6.932}, "sites": [["Pb", "3a", 0.0029, 0.3994, 0], ["B", "3a", 0.1064, 0.0932, 0.3545], ["As", "3a", 0.0042, 0.4066, 0.4994], ["O", "3a", 0.0533, 0.0079, 0.548], ["O", "3a", 0.1321, 0.3174, 0.3435], ["O", "3a", 0.1634, 0.5879, 0.6609], ["O", "3a", 0.337, 0.1538, 0.3082], ["O", "3a", 0.5326, 0.3954, 0.6831]], "relaxed_in": "r²SCAN", "starting_structure": "a calculated one from the Materials Project"}, "ground_state": {"method": "r²SCAN", "program": "dft", "energy_above_hull_meV_per_atom": 3, "magnetic_order": "none"}, "run_times": {"this_property": ["r²SCAN DFPT Raman tensors and χ⁽²⁾ with their ground state (24 atoms, 3×3×3 k-mesh, further k-points of its own for the field's response): 2.0 min on 16 vCPUs (Intel Xeon)."]}}